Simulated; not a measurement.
{"film": "amorphous Y₂O₃", "guest": "Nb", "method": "Plane-wave PAW r²SCAN, at Γ and 330 eV, with one added atom in a few amorphous cells. The cells were quenched by a learned potential, or built by bond switching with an assumed chemistry and annealed by one, and then relaxed by DFT.", "no_result": "During the searches the film partly crystallised in every cell, so there is no value for the glass.", "run_times": ["a relaxation of the film alone, in r²SCAN at the searches' cutoff, in the DFT code, 2 runs (105 atoms): 17 to 24 s each on 4 vCPUs (AMD EPYC).", "the guest's starting places, by geometry alone, 2 runs: 6 to 14 s each on 4 vCPUs (AMD EPYC 9755).", "relaxations with a learned potential, and not DFT, 24 runs (106 atoms): 5 to 21 s each on one shared H100.", "relaxations at each charge, in r²SCAN at the searches' cutoff, in the DFT code, 2 runs (106 atoms): 216 to 364 s each on one H100.", "further relaxations at one charge, in r²SCAN at the searches' cutoff, in the DFT code, 2 runs (106 atoms): 66 to 88 s each on one H100.", "a stretch of the search for hops, in r²SCAN at the searches' cutoff, in the DFT code, 4 runs (106 atoms): 322 to 1,453 s each on one H100.", "searches for saddles and their ends with a learned potential, and not DFT, 4 runs (106 atoms): 886 to 1,033 s each on one shared H100.", "relaxations at each charge, in r²SCAN at the searches' cutoff, in the DFT code, 8 runs (106 atoms): 48 to 5,498 s each on 4 vCPUs (AMD EPYC 9755).", "single points in r²SCAN, with the search for lower states, in the DFT code, 13 runs (105 to 106 atoms): 75 to 700 s each on 8 vCPUs (AMD EPYC 9755).", "single points in r²SCAN, then r²SCAN+rVV10, then PBEsol, with the search for lower states, in the DFT code, 17 runs (105 to 106 atoms): 119 to 875 s each on 8 vCPUs (AMD EPYC, AMD EPYC 9755).", "single points in HSE06, then DD-PBE0, with the search for lower states, in the DFT code, 15 runs (106 atoms): 16 to 67 s each on one H100.", "single points in HSE06, then DD-PBE0, with the search for lower states, in the DFT code, 2 runs (105 atoms): 14 to 20 s each on one H200.", "relaxations of the film with the guest taken out, in r²SCAN at the searches' cutoff, in the DFT code, 7 runs (105 atoms): 118 to 1,266 s each on 4 vCPUs (AMD EPYC 9755).", "the free atom in r²SCAN, in the DFT code (1 atoms): 62 s on 8 vCPUs (AMD EPYC).", "the free atom in r²SCAN+rVV10, in the DFT code (1 atoms): 88 s on 8 vCPUs (AMD EPYC).", "the free atom in PBEsol, in the DFT code (1 atoms): 135 s on 8 vCPUs (AMD EPYC).", "the free atom in HSE06, in the DFT code (1 atoms): 79 s on 8 vCPUs (AMD EPYC).", "the free atom in DD-PBE0, in the DFT code (1 atoms): 138 s on 8 vCPUs (AMD EPYC 9755).", "the guest's own crystal, relaxed in r²SCAN, in the DFT code (1 atoms): 11 s on 8 vCPUs (AMD EPYC).", "the guest's own crystal, relaxed in r²SCAN+rVV10, in the DFT code (1 atoms): 13 s on 8 vCPUs (AMD EPYC).", "the guest's own crystal, relaxed in PBEsol, in the DFT code (1 atoms): 10 s on 8 vCPUs (AMD EPYC)."]}